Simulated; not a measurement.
{"formula": "IrZn2", "space_group": "I4/mmm", "property": "electric field gradients and quadrupole couplings", "method": {"name": "r²SCAN", "program": "dft", "known_error": "These runs use's own PAW data, which differ from the ground state's."}, "notes": ["The gradients are for atoms at rest. Vzz is the tensor's principal value of largest size. A coupling is the size of eQVzz/h, for the isotope's tabulated quadrupole moment Q (Stone, IAEA, INDC(NDS)-0833, 2021).", "Spin–orbit coupling is left out, which can move the gradients at and beside Ir. In our tests it moved some heavy elements' by next to nothing, and Bi's in Bi₂Se₃ by over half."], "caution": "Some of these results are doubtful; see the notes after them.", "structure": {"cell": {"a": 3.075, "c": 8.621}, "sites": [["Ir", "2a", 0, 0, 0], ["Zn", "4e", 0, 0, 0.3348]], "relaxed_in": "r²SCAN", "starting_structure": "a calculated one from the Alexandria database"}, "values": {"sites": {"Ir": {"Vzz_1e21_V_per_m2": 3.36, "asymmetry": 0.0, "Vzz_axis": "along c (towards a neighbouring Zn)", "isotope": "191Ir", "quadrupole_coupling_size_MHz": 66.3, "highest_NQR_line_MHz": 33.1}, "Zn": {"Vzz_1e21_V_per_m2": -0.5, "asymmetry": 0.0, "isotope": "67Zn", "quadrupole_coupling_size_MHz": 1.47, "highest_NQR_line_MHz": 0.44}}}, "ground_state": {"method": "r²SCAN", "program": "dft", "energy_above_hull_meV_per_atom": 68, "magnetic_order": "none"}, "notes_on_the_results": {"notes": ["At Ir, a coarser mesh of k-points changes the gradient by 9%.", "By Löwdin's projections in the DFT code, Ir's d orbitals hold 8.55 electrons, and dxy + dx²−y² − (dxz + dyz)/2 − dz² is −0.10, with z along the axis of Vzz. These counts move charge from anions to cations, so they compare only between sites with like neighbours, and to about 0.03 electron. A positive imbalance makes Vzz more positive, but uneven p orbitals, which aren't counted, often outweigh it.", "The gradient at Ir is less sure than the known error says.", "At Zn, a coarser mesh of k-points may change the gradient by up to a quarter, or by 0.04 × 10²¹ V/m² where it is small.", "The remaining notes are on the crystal's structure and ground state.", "Another structure of this formula, one from OQMD in space group Cmcm, lies 62 meV per atom below the crystal."]}, "run_times": {"this_property": ["r²SCAN single point with electric field gradients (3 atoms, 23,328 k-points): 65 s on 4 vCPUs (Intel Xeon).", "r²SCAN single point with electric field gradients on a coarser k-mesh as a check (3 atoms, 9,600 k-points): 14 s on 4 vCPUs (Intel Xeon).", "r²SCAN single point (3 atoms, 5,400 k-points): 25 s on 4 vCPUs (Intel Xeon).", "Together these used 6.9 vCPU-minutes."]}}